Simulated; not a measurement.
{"material": "amorphous Co₆₄Fe₁₉B₁₇", "nominal_atomic_percent": {"B": 17.0, "Co": 64.0, "Fe": 19.0}, "how_its_cells_were_made": "The learned potential PET-OMat-S 1.0 cooled 4 melts of about 100 atoms (starting temperature 2600 to 2900 K) at 72 to 78 K/ps, with its pressure corrected to DFT's, to 45% of their starting temperature, and then to 300 K in a few ps. VASP, in r²SCAN at one k-point, with collinear spin from a ferromagnetic start, then relaxed each glass's atoms and volume at 0 K. So fast a quench leaves more disorder than a real glass has, and the composition may really crystallise or unmix.", "cell": "Number 3 of 4. One cell's values scatter about the glass's.", "atoms_in_the_cell": {"B": 17, "Co": 63, "Fe": 19}, "structure": {"method": "A learned potential's quench, relaxed in r²SCAN by VASP.", "cubic_cell_side_angstrom": 10.001, "positions_angstrom": {"B": [[0.63, 1.45, 1.51], [8.83, 6.34, 8.92], [6.09, 4.96, 7.79], [3.72, 0.24, 3.91], [1.78, 8.83, 8.38], [4.46, 5.42, 1.82], [6.83, 9.87, 5.31], [5.63, 2.56, 4.47], [7.46, 5.26, 8.94], [1.17, 7.53, 2.48], [5.21, 7.48, 6.29], [1.04, 2.18, 7.53], [1.33, 4.14, 0.21], [3.89, 4.48, 5.5], [9.2, 2.86, 4.56], [9.32, 5.04, 2.75], [5.99, 8.51, 9.05]], "Co": [[8.3, 9.51, 1.59], [9.67, 3.41, 6.65], [0.87, 2.21, 9.58], [1.06, 1.99, 5.32], [8.75, 1.53, 0.46], [5.27, 3.05, 8.73], [5.32, 4.31, 3.76], [0.35, 9.78, 9.65], [1.02, 5.59, 1.85], [2.36, 0.58, 0.76], [1.88, 4.4, 5.63], [9.43, 1.42, 3.13], [4.59, 1.05, 7.74], [9.3, 7.11, 3.13], [9.51, 7.69, 0.69], [3.14, 2.87, 9.39], [5.03, 0.93, 5.34], [9.84, 3.43, 1.42], [5.97, 9.48, 3.28], [8.62, 5.46, 0.94], [2.44, 8.49, 3.92], [6.06, 9.37, 0.84], [1.32, 6.42, 4.35], [7.36, 7.28, 7.63], [6.46, 5.43, 1.93], [8.12, 5.34, 6.79], [5.95, 9.17, 7.15], [7.42, 5.77, 4.11], [4.76, 1.61, 2.83], [4.52, 8.7, 4.91], [6.86, 1.4, 6.77], [5.27, 3.25, 6.33], [8.97, 1.45, 8.12], [0.75, 6.0, 9.54], [3.08, 5.25, 0.28], [9.21, 7.31, 5.53], [7.42, 3.31, 7.87], [7.08, 7.09, 0.02], [3.86, 9.27, 2.03], [4.57, 1.21, 0.35], [9.91, 7.91, 8.11], [8.03, 9.21, 9.09], [3.05, 6.87, 2.28], [7.16, 1.45, 4.03], [6.67, 1.1, 9.19], [2.68, 0.36, 5.67], [6.86, 7.81, 5.13], [2.52, 6.84, 8.29], [5.53, 5.15, 9.75], [4.96, 6.95, 8.2], [3.91, 4.86, 7.66], [3.95, 9.07, 9.41], [6.83, 1.46, 1.72], [7.1, 7.61, 2.39], [1.68, 4.19, 8.16], [2.39, 0.77, 8.39], [1.52, 8.02, 6.21], [0.6, 9.38, 2.17], [8.38, 9.18, 6.65], [8.34, 9.26, 3.95], [0.61, 0.08, 7.09], [2.02, 1.03, 3.16], [3.41, 6.51, 5.74]], "Fe": [[0.48, 9.53, 4.67], [2.0, 7.99, 0.45], [3.35, 2.62, 4.42], [3.04, 2.61, 6.85], [3.57, 8.76, 7.1], [7.4, 3.53, 5.38], [4.82, 7.3, 0.79], [0.53, 5.86, 6.97], [9.48, 4.94, 4.8], [2.49, 2.93, 1.69], [5.73, 5.61, 5.88], [7.82, 3.52, 2.86], [8.86, 1.18, 5.64], [0.91, 3.52, 3.49], [7.31, 3.45, 0.36], [4.96, 3.42, 1.33], [9.39, 4.08, 8.97], [3.06, 4.85, 3.41], [5.06, 6.82, 3.57]]}}, "density": {"method": "The volume that VASP's r²SCAN gave after the learned potential's quench.", "known_error": "Against 31 measured amorphous metals it was 3% high on average, and its root-mean-square error in a change was 9%.", "g_per_cm3": 8.23}}